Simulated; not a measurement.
{"formula": "BiAlTeO6", "space_group": "P312", "property": "electric field gradients and quadrupole couplings", "method": {"name": "r²SCAN", "program": "dft", "known_error": "In our tests on 74 crystals, 83 quadrupole couplings of various elements lay typically 10% from the measured ones, and within 25% four times in five, though small ones can be far off."}, "notes": ["The gradients are for atoms at rest. Vzz is the tensor's principal value of largest size. A coupling is the size of eQVzz/h, for the isotope's tabulated quadrupole moment Q (Stone, IAEA, INDC(NDS)-0833, 2021, and for Bi arXiv:2503.19488). The gradients are calculated with harder PAW data than usual, which can change the gradients at elements other than Bi by about a tenth.", "Spin–orbit coupling is left out, which can move the gradients at and beside Bi and Te. In our tests it moved some heavy elements' by next to nothing, and Bi's in Bi₂Se₃ by over half.", "The remaining notes are on the crystal's structure and ground state.", "With spin–orbit coupling a gap in r²SCAN is usually too narrow, so it needn't be nearer the real one than the gap without."], "structure": {"cell": {"a": 5.078, "c": 5.019}, "sites": [["Bi", "1a", 0, 0, 0], ["Al", "1d", "1/3", "2/3", 0.5], ["Te", "1f", "2/3", "1/3", 0.5], ["O", "6l", 0.0024, 0.3749, 0.2893]], "relaxed_in": "r²SCAN", "starting_structure": "a calculated one from the Open Quantum Materials Database"}, "values": {"sites": {"Bi": {"Vzz_1e21_V_per_m2": -11.3, "asymmetry": 0.0, "Vzz_axis": "along c", "isotope": "209Bi", "quadrupole_coupling_size_MHz": 115, "highest_NQR_line_MHz": 19.1}, "Al": {"Vzz_1e21_V_per_m2": 0.49, "asymmetry": 0.0, "isotope": "27Al", "quadrupole_coupling_size_MHz": 1.73, "highest_NQR_line_MHz": 0.519}, "Te": {"Vzz_1e21_V_per_m2": 3.12, "asymmetry": 0.0}, "O": {"Vzz_1e21_V_per_m2": 10.1, "asymmetry": 0.69, "isotope": "17O", "quadrupole_coupling_size_MHz": 6.25, "highest_NQR_line_MHz": 1.74}}}, "ground_state": {"method": "r²SCAN", "program": "dft", "energy_above_hull_meV_per_atom": 0, "magnetic_order": "none"}, "notes_on_the_results": {"notes": ["By Löwdin's projections, Bi's p orbital along the axis of Vzz holds 0.49 electrons, and the two across it 0.45 each on average. These counts move charge from anions to cations, so they compare only between sites with like neighbours, and to about 0.03 electron. In our tests an imbalance of under 0.2 electron followed the gradient poorly.", "The remaining notes are on the crystal's structure and ground state.", "Without spin–orbit coupling, a wide gap in r²SCAN of an oxide of Bi is typically within about 10% of the measured edge of absorption."]}, "run_times": {"this_property": ["r²SCAN single point with electric field gradients (9 atoms, 8×8×8 k-mesh, 800 eV cutoff): 26 s on 4 vCPUs (AMD EPYC).", "r²SCAN single point (9 atoms, 8×8×8 k-mesh): 15 s on 4 vCPUs (AMD EPYC).", "Together these used 2.7 vCPU-minutes."]}}